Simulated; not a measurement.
{"formula": "Mn3GeS7", "space_group": "P1", "property": "magnetic ground state among collinear orders", "method": {"name": "r²SCAN+rVV10", "program": "dft", "known_error": "On insulators without a U in our tests, it told rightly whether a magnet has a net moment or is an antiferromagnet in 124 of 135, missed measured ordered moments by 0.4 μB on average, and gave an order to 9 of 22 that really have none. Its competing phases and elements may have used any of our builds. Put on one zero, their energies agreed within 0.13 meV per atom in nine of ten, but about one magnetic run in fifty ended in another state."}, "notes": ["The moments are spins alone, and a site's is that within a sphere whose radius is about 0.4 of its atom's shortest bond.", "A label such as Mn1 counts that element's sites, in the structure's order.", "Without a U, the gap in r²SCAN+rVV10 of a compound with moments on an open d shell can be several times too narrow."], "caution": "Some of these results are doubtful; see the notes after them.", "structure": {"cell": {"a": 5.893, "b": 6.864, "c": 6.509, "alpha": 106.5, "beta": 114.46, "gamma": 91.04}, "sites": [["Mn", "1a", 0, 0, 0], ["Mn", "1a", 0.0326, 0.5088, 0.0072], ["Mn", "1a", 0.5422, 0.7339, 0.9796], ["Ge", "1a", 0.5296, 0.2664, 0.9538], ["S", "1a", 0.0935, 0.1922, 0.7883], ["S", "1a", 0.1045, 0.7062, 0.7965], ["S", "1a", 0.4721, 0.5678, 0.2245], ["S", "1a", 0.5545, 0.9328, 0.7528], ["S", "1a", 0.6017, 0.4218, 0.7224], ["S", "1a", 0.978, 0.8195, 0.2439], ["S", "1a", 0.9555, 0.316, 0.2356]], "relaxed_in": "r²SCAN+rVV10", "starting_structure": "a calculated one from the Alexandria database"}, "values": {"magnetic_order": "antiferromagnetic", "kind_of_order_is_decided_in_this_method": true, "net_moment_μB_per_formula_unit": 0.0, "site_moments_μB": {"Mn1": [3.47, -3.47], "Mn2": [3.01, -3.01], "Mn3": [3.48, -3.48], "S1": [0.08, -0.08], "S2": [0.15, -0.15], "S3": [0.11, -0.11], "S4": [0.09, -0.09], "S5": [0.07, -0.07], "S6": [0.05, -0.05], "S7": [0.08, -0.08]}, "list_of_orders": [{"order": "the ground state's order (spins opposed in all of the Mn1–Mn3 pairs at 3.29 Å, all of the Mn2–Mn3 pairs at 3.36 Å, none at 3.41 Å, none of the Mn1–Mn2 pairs at 3.45 Å and none of the Mn2–Mn3 pairs at 5.49 Å)", "energy_meV_per_magnetic_atom": -21}, {"order": "spins opposed in all of the Mn1–Mn3 pairs at 3.29 Å, all of the Mn2–Mn3 pairs at 3.36 Å, none at 3.41 Å, none of the Mn1–Mn2 pairs at 3.45 Å and all of the Mn2–Mn3 pairs at 5.49 Å", "energy_meV_per_magnetic_atom": -18.1}, {"order": "spins opposed in all of the Mn1–Mn3 pairs at 3.29 Å, none of the Mn2–Mn3 pairs at 3.36 Å, all at 3.41 Å, half of the Mn1–Mn2 pairs at 3.45 Å and all of the Mn2–Mn3 pairs at 5.49 Å", "energy_meV_per_magnetic_atom": -13.9}, {"order": "parallel spins", "energy_meV_per_magnetic_atom": 0}]}, "ground_state": {"method": "r²SCAN+rVV10", "program": "dft", "energy_above_hull_meV_per_atom": 109}, "notes_on_the_results": {"notes": ["By their coarse meshes of k-points, the list's energies can be several meV off.", "Spins are opposed in all of the Mn1–Mn3 pairs at 3.16 Å and in all of the Mn2–Mn3 pairs at 3.27 Å. The spins form (100) layers 2.5 to 2.8 Å apart, two up and two down.", "This is the lowest state found from 37 collinear starts. The list's distances and energies, per Mn, are from rougher runs with fewer k-points, on the structure relaxed from parallel spins. With the two compared states relaxed and with the full k-points, this state lies 35 meV per Mn below parallel spins. The list leaves out further states, from −13.3 up."]}}